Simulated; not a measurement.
{"formula": "Rb3GaF6", "space_group": "P-1", "property": "refractive index and optical absorption", "method": {"name": "r²SCAN by independent particles, moved to HSE06's gap, without excitons, local fields, phonons or spin–orbit coupling", "program": "dft", "known_error": "In our tests on 54 crystals with direct gaps over 1.2 eV, it missed the refractive index measured below the gap by 3% on average, while Abbe numbers were about a quarter too high, and absorption near the edge was often only half the measured."}, "notes": ["The onsets rest on HSE06's gap, which is too narrow in such halides, and leave out excitons, which lower a real edge and so take back part of that error. In our tests on five, that gap lay from 1.5 eV under the measured edge of absorption to 0.3 above it.", "The remaining notes are on the crystal's structure and ground state.", "The gap of a halide in r²SCAN is typically 25 to 35% too narrow, by our tests."], "values": {"refractive_index_at_long_wavelengths": 1.43, "electronic_permittivity": 2.04, "refractive_index_at_589_nm": 1.44, "birefringence_at_long_wavelengths": 0.002, "birefringence_at_589_nm": 0.002, "abbe_number": 100, "onset_of_direct_absorption_at_1_per_μm_eV": 8.62, "onset_above_band_gap_eV": 0.45, "onset_of_direct_absorption_at_10_per_μm_eV": 9.16, "direct_absorption_at_589_nm_per_μm": 0, "efficiency_of_an_ideal_solar_cell_0.5_μm_thick_by_direct_absorption_percent": 0.0}, "structure": {"cell": {"a": 6.233, "b": 6.241, "c": 6.442, "alpha": 61.43, "beta": 89.93, "gamma": 59.91}, "sites": [["Rb", "1a", 0, 0, 0], ["Rb", "2i", 0.2446, 0.5047, 0.7362], ["Ga", "1f", 0.5, 0, 0.5], ["F", "2i", 0.235, 0.0141, 0.6504], ["F", "2i", 0.3258, 0.4169, 0.3401], ["F", "2i", 0.3086, 0.0663, 0.2209]], "relaxed_in": "r²SCAN", "starting_structure": "a calculated one from the Alexandria database"}, "ground_state": {"method": "r²SCAN", "program": "dft", "energy_above_hull_meV_per_atom": 8, "magnetic_order": "none"}, "notes_on_the_results": {"notes": ["Every transition is moved up by 1.35 eV, which makes the least direct gap 8.31 eV, as in HSE06. The band gap in HSE06 is 8.17 eV, and without phonons nothing is absorbed between the two.", "The transition across r²SCAN's least direct gap, at Γ, is forbidden or nearly so: its Kane energy 2|p|²/m is under 0.01 eV. The first transition at that point whose mean Kane energy is 1 eV or more lies 0.32 eV higher.", "Direct absorption that is under 1 per μm, but can still matter in a thick piece, begins at the least direct gap of 8.31 eV.", "The polarisations' onsets lie close together: their spread, from where one reaches 1 per μm to where all do, is 0.04 eV.", "Up to 15 eV, the mean ε₂, smoothed by 0.1 eV, has peaks of 1.2 at 10.8 eV and 1.8 at 12.5 eV.", "The remaining notes are on the crystal's structure and ground state.", "The crystal lies 8 meV per atom above another structure of this formula, one built by analogy with a form of Rb₂KGaF₆, in space group I4/m."]}, "run_times": {"this_property": ["HSE06 single point with band energies (10 atoms, 3×3×3 k-mesh, bands at 8 k-points): 14 s on 16 vCPUs (Intel Xeon).", "r²SCAN single point with independent-particle optics (10 atoms, 5×5×5 k-mesh, 83 bands, k·p interpolation between the k-points): 32 s on 4 vCPUs (AMD EPYC).", "r²SCAN single point with independent-particle optics (10 atoms, 5×5×5 k-mesh, 1 k-point for the optics, 27 empty bands): 12 s on 4 vCPUs (AMD EPYC).", "Together these used 6.7 vCPU-minutes."]}}